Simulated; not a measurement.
{"formula": "La4GaBiO", "space_group": "Cmcm", "property": "Bader charges", "method": {"name": "r²SCAN+rVV10, with Bader's analysis of the density", "program": "our DFT code", "known_error": "In our tests on over 100 crystals, our DFT code's and VASP's mean charges of an element differed by 0.01 e in the median, and by about 0.3 e at most, in perchlorates, where our DFT code's match a calculation with all the electrons."}, "notes": ["Sites are numbered by element in the order of the structure's list, and are given only where an element's atoms differ by 0.05 e or more.", "A Bader charge is not an oxidation state: in a salt it's usually smaller, and in an alloy it also counts how the atoms share the space.", "Our own script averages the atoms' charges, and gives any maximum of the density on a bond between two like atoms of a non-metal or metalloid to those atoms.", "Electrons between the atoms, as in an electride, count as an atom's unless the density has a maximum there.", "The values leave out spin–orbit coupling.", "The remaining notes are on the crystal's structure and ground state.", "r²SCAN+rVV10 can give a metal moments that are too large, or that the real one lacks, and can choose the wrong order."], "caution": "The crystal's structure or ground state is in some doubt; see the notes after the results.", "values": {"mean_charges_e": {"La": 1.26, "Ga": -1.83, "Bi": -1.77, "O": -1.43}, "charges_of_unlike_sites_e": {"La1": 1.14, "La2": 1.48, "La3": 1.21}, "mean_basin_volumes_Å3": {"La": 26.4, "Ga": 38.8, "Bi": 44.7, "O": 12.8}}, "structure": {"cell": {"a": 6.726, "b": 17.915, "c": 6.695}, "sites": [["La", "4c", 0, 0.0576, 0.25], ["La", "4c", 0, 0.4224, 0.25], ["La", "8d", 0.25, 0.25, 0], ["Ga", "4c", 0, 0.8813, 0.25], ["Bi", "4c", 0, 0.6111, 0.25], ["O", "4c", 0, 0.2911, 0.25]], "relaxed_in": "r²SCAN+rVV10", "starting_structure": "a calculated one from the Alexandria database"}, "ground_state": {"method": "r²SCAN+rVV10", "program": "our DFT code", "energy_above_hull_meV_per_atom": 71, "magnetic_order": "ferromagnetic", "kind_of_order_is_decided_in_this_method": false}, "notes_on_the_results": {"notes": ["The remaining notes are on the crystal's structure and ground state.", "The magnetic order is undecided, since the lowest states are too close to rank with confidence."]}, "run_times": {"this_property": ["Our DFT code, r²SCAN+rVV10 single point with Bader charges (14 atoms, 240 k-points, spin-polarised): 2.0 min on 16 vCPUs (Intel Xeon)."]}}